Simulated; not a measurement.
{"series": "Permittivity and gap: rutile TiO₂ with n times 2 Al for Ti and 1 O vacancy, in the lowest arrangement found, as a (110) film clamped to the lattice of MoO₂", "what_changes": "the share", "about": "These values are gathered from the members' own records, and the series may have further members that aren't given here. A pair of members is compared in the methods that have both. The methods disagree on it if two put it in opposite orders, each by more than any stated margin, and it's otherwise too close to tell if one is within that margin. Signs are counted likewise. A percentage is null where the mean size is within the margin. Agreement between methods doesn't show that they're right.", "quantities": [{"quantity": "1000 over the static permittivity normal to the film", "methods_and_checks": [{"for": ["n = 0"], "about": "DFT in VASP at 0 K, in small ordered cells, from structures that the learned potential PET-MAD proposed. Each functional has its own relaxations. A ferroelectric cell's permittivity is that of one frozen domain. So a dopant or strain that makes it more polar can lower it here, and yet raise it at room temperature, by bringing the Curie point nearer. No such permittivity has a check against measurements. Of the checks against measurements that bear on such cells, r²SCAN+rVV10 passed 1 and missed 3, as the members' records say. Undoped rutile TiO₂ is much too soft here. Its permittivity in r²SCAN+rVV10 is about 270 along a and 440 along c, against a measured 90 and 167 at room temperature, and 115 and 251 at 4 K (Samara and Peercy). So it probably turns polar too readily with strain or dopants. In PBEsol even the stress-free crystal distorts, by its vibration at (½, ½, ¼), which the real one doesn't."}, {"for": ["n = 1 in 16 formula units, Ti₁₄Al₂O₃₁", "n = 1 in 8 formula units, Ti₆Al₂O₁₅"], "about": "DFT in VASP at 0 K, in small ordered cells, from structures that the learned potential PET-MAD proposed. Each functional has its own relaxations. A ferroelectric cell's permittivity is that of one frozen domain. So a dopant or strain that makes it more polar can lower it here, and yet raise it at room temperature, by bringing the Curie point nearer. No such permittivity has a check against measurements. Of the checks against measurements that bear on such cells, r²SCAN+rVV10 passed 1 and missed 4, as the members' records say. It missed the check of changes with doping and alloying. A doped cell is one arrangement in one shape of cell, either of which can decide the sign of a change. Undoped rutile TiO₂ is much too soft here. Its permittivity in r²SCAN+rVV10 is about 270 along a and 440 along c, against a measured 90 and 167 at room temperature, and 115 and 251 at 4 K (Samara and Peercy). So it probably turns polar too readily with strain or dopants. In PBEsol even the stress-free crystal distorts, by its vibration at (½, ½, ¼), which the real one doesn't."}], "members": [{"member": "n = 0", "PBEsol": 12.1, "LDA": 15.9}, {"member": "n = 1 in 16 formula units, Ti₁₄Al₂O₃₁", "note": "By formal charges, its ions' shifts give a polarisation in µC/cm² of 7.1 in r²SCAN+rVV10, 8 in PBEsol and 7.2 in the LDA. Its own record lists a doubt."}, {"member": "n = 1 in 8 formula units, Ti₆Al₂O₁₅", "note": "As the cell repeats, its added Al atoms form endless sheets of sites under 4.7 Å apart. By formal charges, its ions' shifts give a polarisation in µC/cm² of 11.5 in r²SCAN+rVV10, 11.6 in PBEsol and 9.8 in the LDA. Since the film keeps the shear of its dopants' order, lengths in its plane differ by up to 1.5% in r²SCAN+rVV10 from those of an unsheared film on that electrode, whose permittivity could differ by tens of percent. Its own record lists a doubt.", "PBEsol": 15.5, "LDA": 17.1}]}, {"quantity": "1000 over the mean static permittivity", "methods_and_checks": [{"for": ["n = 0"], "about": "DFT in VASP at 0 K, in small ordered cells, from structures that the learned potential PET-MAD proposed. Each functional has its own relaxations. A ferroelectric cell's permittivity is that of one frozen domain. So a dopant or strain that makes it more polar can lower it here, and yet raise it at room temperature, by bringing the Curie point nearer. No such permittivity has a check against measurements. Of the checks against measurements that bear on such cells, r²SCAN+rVV10 passed 1 and missed 3, as the members' records say. Undoped rutile TiO₂ is much too soft here. Its permittivity in r²SCAN+rVV10 is about 270 along a and 440 along c, against a measured 90 and 167 at room temperature, and 115 and 251 at 4 K (Samara and Peercy). So it probably turns polar too readily with strain or dopants. In PBEsol even the stress-free crystal distorts, by its vibration at (½, ½, ¼), which the real one doesn't."}, {"for": ["n = 1 in 16 formula units, Ti₁₄Al₂O₃₁", "n = 1 in 8 formula units, Ti₆Al₂O₁₅"], "about": "DFT in VASP at 0 K, in small ordered cells, from structures that the learned potential PET-MAD proposed. Each functional has its own relaxations. A ferroelectric cell's permittivity is that of one frozen domain. So a dopant or strain that makes it more polar can lower it here, and yet raise it at room temperature, by bringing the Curie point nearer. No such permittivity has a check against measurements. Of the checks against measurements that bear on such cells, r²SCAN+rVV10 passed 1 and missed 4, as the members' records say. It missed the check of changes with doping and alloying. A doped cell is one arrangement in one shape of cell, either of which can decide the sign of a change. Undoped rutile TiO₂ is much too soft here. Its permittivity in r²SCAN+rVV10 is about 270 along a and 440 along c, against a measured 90 and 167 at room temperature, and 115 and 251 at 4 K (Samara and Peercy). So it probably turns polar too readily with strain or dopants. In PBEsol even the stress-free crystal distorts, by its vibration at (½, ½, ¼), which the real one doesn't."}], "members": [{"member": "n = 0", "PBEsol": 13.4, "LDA": 15.4}, {"member": "n = 1 in 16 formula units, Ti₁₄Al₂O₃₁", "note": "By formal charges, its ions' shifts give a polarisation in µC/cm² of 7.1 in r²SCAN+rVV10, 8 in PBEsol and 7.2 in the LDA. Its own record lists a doubt."}, {"member": "n = 1 in 8 formula units, Ti₆Al₂O₁₅", "note": "As the cell repeats, its added Al atoms form endless sheets of sites under 4.7 Å apart. By formal charges, its ions' shifts give a polarisation in µC/cm² of 11.5 in r²SCAN+rVV10, 11.6 in PBEsol and 9.8 in the LDA. Since the film keeps the shear of its dopants' order, lengths in its plane differ by up to 1.5% in r²SCAN+rVV10 from those of an unsheared film on that electrode, whose permittivity could differ by tens of percent. Its own record lists a doubt.", "PBEsol": 19.5, "LDA": 20.4}]}, {"quantity": "the permittivity between fields of ±1 MV/cm normal to the film", "methods_and_checks": [{"for": ["n = 0"], "about": "DFT in VASP at 0 K, in small ordered cells, from structures that the learned potential PET-MAD proposed. Each functional has its own relaxations. Of the checks against measurements that bear on such cells, r²SCAN+rVV10 passed none and missed 1, as the members' records say."}, {"for": ["n = 1 in 16 formula units, Ti₁₄Al₂O₃₁", "n = 1 in 8 formula units, Ti₆Al₂O₁₅"], "about": "DFT in VASP at 0 K, in small ordered cells, from structures that the learned potential PET-MAD proposed. Each functional has its own relaxations. Of the checks against measurements that bear on such cells, r²SCAN+rVV10 passed none and missed 1, as the members' records say. A doped cell is one arrangement in one shape of cell, either of which can decide the sign of a change."}], "members": [{"member": "n = 0", "PBEsol": 80.7, "LDA": 62.2}, {"member": "n = 1 in 16 formula units, Ti₁₄Al₂O₃₁", "note": "Its own record lists a doubt."}, {"member": "n = 1 in 8 formula units, Ti₆Al₂O₁₅", "note": "As the cell repeats, its added Al atoms form endless sheets of sites under 4.7 Å apart. Since the film keeps the shear of its dopants' order, lengths in its plane differ by up to 1.5% in r²SCAN+rVV10 from those of an unsheared film on that electrode, whose permittivity could differ by tens of percent. Its own record lists a doubt.", "PBEsol": 100.0, "LDA": 59.9}]}, {"quantity": "the gap, in eV", "methods_and_checks": [{"for": ["n = 0"], "about": "DFT in VASP at 0 K, in small ordered cells, from structures that the learned potential PET-MAD proposed. Each functional has its own relaxations, but for the hybrids and any G₀W₀, which are on the r²SCAN+rVV10 structures. Of the checks against measurements that bear on such cells, HSE06 passed 1 and missed none, as the members' records say."}, {"for": ["n = 1 in 16 formula units, Ti₁₄Al₂O₃₁", "n = 1 in 8 formula units, Ti₆Al₂O₁₅"], "about": "DFT in VASP at 0 K, in small ordered cells, from structures that the learned potential PET-MAD proposed. Each functional has its own relaxations, but for the hybrids and any G₀W₀, which are on the r²SCAN+rVV10 structures. Of the checks against measurements that bear on such cells, HSE06 passed 1 and missed none, as the members' records say. A doped cell is one arrangement in one shape of cell, either of which can decide the sign of a change."}], "members": [{"member": "n = 0", "PBEsol": 2.06, "LDA": 2.01, "HSE06": 3.6, "dielectric-dependent hybrid": 3.36}, {"member": "n = 1 in 16 formula units, Ti₁₄Al₂O₃₁", "note": "Its own record lists a doubt.", "PBEsol": 2.09, "LDA": 2.02, "HSE06": 3.62, "dielectric-dependent hybrid": 3.52}, {"member": "n = 1 in 8 formula units, Ti₆Al₂O₁₅", "note": "As the cell repeats, its added Al atoms form endless sheets of sites under 4.7 Å apart. Since the film keeps the shear of its dopants' order, lengths in its plane differ by up to 1.5% in r²SCAN+rVV10 from those of an unsheared film on that electrode, whose permittivity could differ by tens of percent. Its own record lists a doubt.", "PBEsol": 2.44, "LDA": 2.39, "HSE06": 4.11, "dielectric-dependent hybrid": 4.17}], "agreement": {"margin": 0.02, "all methods": {"on_each_member's_sign": {"agree": 3, "disagree": 0}, "on_each_pair's_order": {"agree": 2, "disagree": 0, "too_close_to_tell": 1}}}}]}